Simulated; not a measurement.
{"formula": "SrPdAg3", "space_group": "P2_1/m", "property": "Bader charges", "method": {"name": "r²SCAN, with Bader's analysis of the density", "program": "our DFT code", "known_error": "In our tests on over 100 crystals, our DFT code's and VASP's mean charges of an element differed by 0.01 e in the median, and by about 0.3 e at most, in perchlorates, where our DFT code's match a calculation with all the electrons."}, "notes": ["Sites are numbered by element in the order of the structure's list, and are given only where an element's atoms differ by 0.05 e or more.", "A Bader charge is not an oxidation state: in a salt it's usually smaller, and in an alloy it also counts how the atoms share the space.", "Our own script averages the atoms' charges, and gives any maximum of the density on a bond between two like atoms of a non-metal or metalloid to those atoms.", "Electrons between the atoms, as in an electride, count as an atom's unless the density has a maximum there."], "structure": {"cell": {"a": 5.52, "b": 5.658, "c": 7.249, "beta": 110.79}, "sites": [["Sr", "2e", 0.2086, 0.25, 0.1516], ["Pd", "2e", 0.6108, 0.25, 0.9698], ["Ag", "2e", 0.6743, 0.25, 0.6128], ["Ag", "4f", 0.2114, 0.0077, 0.6775]], "relaxed_in": "r²SCAN", "starting_structure": "a calculated one from the Alexandria database"}, "values": {"mean_charges_e": {"Sr": 1.37, "Pd": -0.7, "Ag": -0.22}, "charges_of_unlike_sites_e": {"Ag1": -0.28, "Ag2": -0.2}, "mean_basin_volumes_Å3": {"Sr": 18.7, "Pd": 22.4, "Ag": 21.6}}, "ground_state": {"method": "r²SCAN", "program": "our DFT code", "energy_above_hull_meV_per_atom": 68, "magnetic_order": "none"}, "run_times": {"this_property": ["Our DFT code, r²SCAN single point with Bader charges (10 atoms, 420 k-points): 17 s on 16 vCPUs (AMD EPYC)."]}}